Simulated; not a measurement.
{"formula": "Rb3Ce2US6", "space_group": "C2/m", "property": "magnetic ordering temperature, exchange couplings and magnons", "method": {"name": "r²SCAN+rVV10 fit to collinear orders' energies, with a classical Monte Carlo", "program": "The DFT code and UppASD 6.0.2", "known_error": "Our tests had too few crystals with such spins to give its error."}, "notes": ["These values belong to the calculated collinear order, which may well not be the real one, and another order would have others.", "The Curie–Weiss temperature is much rougher than an ordering temperature, and can have the wrong sign where couplings compete.", "The remaining notes are on the crystal's structure and ground state.", "r²SCAN leaves the 4f electron of trivalent Ce at the Fermi level, which can make an insulator a metal. A partly filled 4f shell has several states in r²SCAN, and a calculation can end in one that is up to 0.1 eV per atom above the lowest.", "A partly filled 5f shell has several states in r²SCAN, and a calculation can end in one that is up to 0.1 eV per atom above the lowest, with another gap and another ranking of the magnetic orders.", "The ground state's moments on uranium are the spins alone, without the orbital moments that spin–orbit coupling brings. The real moments on uranium, and their order, may be quite different, or they may vanish.", "r²SCAN puts the filled 5f levels of uranium too high and the empty ones too low, so the real gap may be much wider than r²SCAN's.", "With spin–orbit coupling a gap in r²SCAN+rVV10 is usually too narrow, so it needn't be nearer the real one than the gap without.", "r²SCAN+rVV10 can choose the wrong magnetic order, or give one to a crystal that really has none."], "caution": "Some of these results are doubtful; see the notes after them.", "structure": {"cell": {"a": 7.311, "b": 12.663, "c": 7.984, "beta": 107.79}, "sites": [["Rb", "2a", 0, 0, 0], ["Rb", "4g", 0, 0.3322, 0], ["Ce", "4h", 0, 0.1667, 0.5], ["U", "2d", 0, 0.5, 0.5], ["S", "4i", 0.237, 0, 0.6991], ["S", "8j", 0.2306, 0.3355, 0.6985]], "relaxed_in": "r²SCAN+rVV10", "starting_structure": "a calculated one from the Alexandria database"}, "values": {"neel_temperature_K": null}, "ground_state": {"method": "r²SCAN+rVV10", "program": "dft", "energy_above_hull_meV_per_atom": 0, "magnetic_order": "antiferromagnetic", "kind_of_order_is_decided_in_this_method": false}, "notes_on_the_results": {"notes": ["Those differ slightly, which adds to the error of any difference between the runs, and can by itself fail a check.", "The fit is too poor for any of the figures below to be given as a value. Such a misfit comes from couplings of more than two spins, from orbitals that are filled differently in different orders, or from longer couplings than could be fitted.", "The couplings are from the energies of collinear orders, with the relaxed crystal held. 22 runs were made, in cells of up to 24 atoms, of which 3 are left out, for moments that changed their sizes or directions. The k-meshes have 30 to 64 points.", "They are fitted to E = −Σ J e·e over pairs of unit vectors, so a positive J favours parallel spins. There are 8 couplings, out to 8.0 Å, which take in those of longer bonds. Of the couplings, 7 are too small to tell from none, and taken as none. The fit has no separate term for 4 bonds within that reach, the shortest at 7.31 Å, so their couplings are either missing or taken in by others. The fit misses the energies by 16 meV per spin, where those energies span 63 meV per spin. The spins are Ce 1.0 and U 3.0 μB, by the orders' net moments. Spin–orbit coupling is left out, and the functional describes the f moments of Ce and U badly, so what follows may be far from the truth.", "The chief couplings in meV, each with the first atom's number of such neighbours and how their spins lie: Ce–Ce +29.8 (1 at 4.22 Å, opposed).", "All of one atom's couplings add up to: Ce −29.8, U 0.00 meV. In such a sum each counts as positive where it favours this order. In the model, parallel spins lie 20 meV per spin below this order, with the structure held.", "Cooled in UppASD, the model ends in a spiral or canted state, 20 meV per spin below this order. In that state the Ce–Ce pairs at 4.22 Å that are opposed in this order have a mean cosine of +1.00. The gain is under twice what the fit misses its own energies by, so it doesn't show which state is really lower.", "In a classical Monte Carlo (UppASD) it is disordered even at a twenty-fifth of the 115 K of mean field, so no ordering temperature or magnons are given. Its couplings of over a twentieth of the strongest join the spins only into small groups. The Curie–Weiss temperature is +21 K for these classical spins.", "With the same couplings, quantum spins that all had one S would have mean-field and Curie–Weiss temperatures (S + 1)/S times as large as these classical ones. But the model's moments differ in size, and if the real spins do too, no such factor holds.", "The remaining notes are on the crystal's structure and ground state.", "The magnetic order is undecided, since the lowest states are too close to rank with confidence."]}, "run_times": {"this_property": ["r²SCAN+rVV10 single point, 6 runs (24 atoms, 32 k-points, spin-polarised): 66 s to 4.1 min each on 16 vCPUs (Intel Xeon), summing to 12 min.", "r²SCAN+rVV10 single point, 16 runs (spin-polarised): from 99 s (12 atoms, 4×4×4 k-mesh) to 25 min (24 atoms, 32 k-points) on 16 vCPUs, summing to 3.1 h.", "r²SCAN+rVV10 single point, with its SCF unconverged (24 atoms, 32 k-points, spin-polarised): 10 min on 16 vCPUs (Intel Xeon).", "UppASD, classical Heisenberg Monte Carlo temperature scan with the model's ground state (6 spins and 2 couplings per cell, supercells of some thousands of spins): 13 s on 16 vCPUs (Intel Xeon).", "Together these used 55 vCPU-hours."]}}